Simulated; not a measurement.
{"formula": "Ga", "space_group": "R-3m", "property": "relaxed structure and formation energy", "method": {"name": "r²SCAN", "program": "dft", "known_error": "On elements in our tests, it missed measured volumes by 1.5% on average. Its competing phases and elements may have used any of our builds. Put on one zero, their energies agreed within 0.13 meV per atom in nine of ten, but about one magnetic run in fifty ended in another state."}, "notes": ["A learned potential took the relaxation's first steps, and DFT finished it. No distortion of lower symmetry was looked for, except any that an order of spins or orbitals brings, so the crystal may be unstable against one.", "The hull is built from a list of measured and predicted phases of these elements, in the same method. Most of those were relaxed by a learned potential and then loosely by DFT, which in a few left the potential's cell as it was.", "The states at the Fermi level are averaged over about 0.1 eV.", "A label such as Ga1 counts that element's sites, in the structure's order.", "A real form can lie above another if it is made at high pressure or temperature. DFT can also misrank two forms, as r²SCAN puts rutile above anatase, and hcp Co above bcc."], "structure": {"cell": {"a": 9.038, "c": 16.949}, "sites": [["Ga", "3a", 0, 0, 0], ["Ga", "9e", 0.5, 0, 0], ["Ga", "18h", 0.1006, 0.8994, 0.5773], ["Ga", "18h", 0.0999, 0.9001, 0.1781], ["Ga", "18h", 0.1624, 0.8376, 0.9377]], "relaxed_in": "r²SCAN", "before_relaxation": {"source": "a measured one from the Crystallography Open Database", "space_group": "R-3m", "cell": {"a": 9.087, "c": 17.02}, "sites": [["Ga", "3a", 0, 0, 0], ["Ga", "9e", 0.5, 0, 0], ["Ga", "18h", 0.1005, 0.8995, 0.577], ["Ga", "18h", 0.101, 0.899, 0.1771], ["Ga", "18h", 0.1598, 0.8402, 0.9363]]}}, "values": {"formation_energy_eV_per_atom": 0.092, "energy_above_hull_meV_per_atom": 92, "cohesive_energy_eV_per_atom": 2.75, "band_gap_eV": 0.0, "states_at_fermi_level_per_eV_per_atom": 0.34, "unenhanced_sommerfeld_coefficient_mJ_per_K2_per_mol_of_atoms": 0.8, "density_g_per_cm3": 6.37, "volume_Å3_per_atom": 18.17, "magnetic_order": "none", "dimensions_of_bonding": 3, "is_polar": false, "nearest_neighbours_Å": {"Ga–Ga": 2.57}, "neighbours": {"Ga1": "6 Ga at 2.75 Å", "Ga2": "10 Ga (4 at 2.73, 2 at 2.83 and 4 at 2.85 Å)", "Ga3": "12 Ga at 2.57 to 3.37 Å", "Ga4": "8 Ga at 2.57 to 2.96 Å", "Ga5": "12 Ga at 2.75 to 3.30 Å"}}, "measured": ["Measured at 191 K: a = 9.087 Å and c = 17.020 Å (Bosio et al., Acta Crystallographica B, 1973; COD 9011139). The relaxed volume is 1.5% smaller. In the measured cell, the relaxed fractional coordinates put every atom within 0.05 Å of its measured place.", "The measured superconducting critical temperature is 7.85 K (quoted by Yu et al., Inorganic Chemistry, 2023).", "Measured on Ga (Cmce): Sommerfeld coefficient 0.596 mJ/(K²·mol of atoms).", "Measured on Ga (orthorhombic, Cmce): Sommerfeld coefficient 0.6 mJ/(K²·mol of atoms).", "Measured: band gap 0 eV (Δ, a metal, no gap).", "Measured on Ga (phase not stated): cohesive energy 66 kcal/mol (heat of vaporization to atoms).", "Measured on Ga (Cmce): cohesive energy 2.82 eV per atom (heat of atomization).", "Measured on Ga (Cmce): cohesive energy 277 kJ/mol, or 2.87 eV per atom (atomisation enthalpy).", "Measured: density 6.21 g/cm³ (δ, trigonal, 253.75 K, metastable form, at its melting point).", "Measured: volume 18.44 Å³/atom (191 K, diffraction)."], "notes_on_the_results": {"notes": ["The formation energy is relative to α-Ga.", "Another structure of this formula, a measured one (COD 9008085) in space group Cmce, lies 91 meV per atom below the crystal. That structure has a formation energy of 0.001 eV per atom and 19.2 Å³ per atom, and is listed with 4 atoms in its primitive cell. On its own mesh of k-points, that structure's gap is zero in r²SCAN.", "No moments survive from a start with parallel spins."]}, "run_times": {"relaxation_and_ground_state": ["r²SCAN single point (22 atoms, 3×3×3 k-mesh, spin-polarised): 19 s on 4 vCPUs (Intel Xeon).", "r²SCAN single point (22 atoms, 7×7×7 k-mesh): 15 s on 16 vCPUs (AMD EPYC).", "r²SCAN relaxation (22 atoms, 5×5×5 k-mesh, 4 steps): 13 s on 16 vCPUs (AMD EPYC).", "r²SCAN single point with band energies (22 atoms, 5×5×5 k-mesh, bands at 91 k-points): 24 s on 16 vCPUs (AMD EPYC).", "Together these used 15 vCPU-minutes."]}}